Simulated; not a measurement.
{"formula": "Ca3Pd2P4", "space_group": "C2/m", "property": "relaxed structure and formation energy", "method": {"name": "r²SCAN", "program": "dft", "known_error": "On compounds other than oxides and halides in our tests, it missed measured formation enthalpies by 0.06 eV per atom and volumes by 1.6% on average. Its competing phases and elements may have used any of our builds. Put on one zero, their energies agreed within 0.13 meV per atom in nine of ten, but about one magnetic run in fifty ended in another state."}, "notes": ["A learned potential took the relaxation's first steps, and DFT finished it. No distortion of lower symmetry was looked for, except any that an order of spins or orbitals brings, so the crystal may be unstable against one.", "The hull is built from a list of measured and predicted phases of these elements, in the same method. Most of those were relaxed by a learned potential and then loosely by DFT, which in a few left the potential's cell as it was.", "In our tests the cohesive energies of 22 transition metals missed by 0.4 eV per atom on average, and a compound carries its elements' errors in proportion.", "The states at the Fermi level are averaged over about 0.1 eV.", "A label such as Ca1 counts that element's sites, in the structure's order.", "The formation energy is relative to fcc Ca, fcc Pd (ferromagnetic in r²SCAN, unlike the real metal; the moments lower that metal by about 10 meV per Pd atom) and black P (measured enthalpies usually start from red P or else from white P, which lies higher).", "Our list of phases has no other structure of this formula, so none was compared."], "structure": {"cell": {"a": 10.723, "b": 4.12, "c": 7.989, "beta": 99.3}, "sites": [["Ca", "2a", 0, 0, 0], ["Ca", "4i", 0.3352, 0, 0.3314], ["Pd", "4i", 0.389, 0, 0.7209], ["P", "4i", 0.054, 0, 0.3919], ["P", "4i", 0.277, 0, 0.9449]], "relaxed_in": "r²SCAN", "before_relaxation": {"source": "a calculated one from the Alexandria database", "space_group": "C2/m", "cell": {"a": 10.776, "b": 4.144, "c": 8.019, "beta": 99.33}, "sites": [["Ca", "2a", 0, 0, 0], ["Ca", "4i", 0.3347, 0, 0.3316], ["Pd", "4i", 0.3896, 0, 0.7207], ["P", "4i", 0.0536, 0, 0.3918], ["P", "4i", 0.2765, 0, 0.9454]]}}, "values": {"formation_energy_eV_per_atom": -1.087, "energy_above_hull_meV_per_atom": 10, "cohesive_energy_eV_per_atom": 4.2, "band_gap_eV": 0.0, "states_at_fermi_level_per_eV_per_atom": 0.34, "unenhanced_sommerfeld_coefficient_mJ_per_K2_per_mol_of_atoms": 0.81, "density_g_per_cm3": 4.36, "volume_Å3_per_atom": 19.35, "magnetic_order": "none", "dimensions_of_bonding": 3, "is_polar": false, "nearest_neighbours_Å": {"P–P": 2.23, "Pd–P": 2.31, "Ca–P": 3.05}, "neighbours": {"Ca1": "8 P (2 at 3.07, 2 at 3.09 and 4 at 3.13 Å) and 4 Pd at 3.13 Å", "Ca2": "8 P at 3.05 to 3.13 Å and 4 Pd (1 at 3.05, 1 at 3.07 and 2 at 3.14 Å)", "Pd": "3 P (1 at 2.31 and 2 at 2.37 Å) [PdP₃ trigonal plane]", "P1": "1 P at 2.23 Å, 2 Pd at 2.37 Å and 6 Ca at 3.09 to 3.13 Å", "P2": "1 Pd at 2.31 Å, 2 P at 2.35 Å and 6 Ca at 3.05 to 3.13 Å"}, "shortest_distances_of_other_pairs_Å": {"Ca–Ca": 3.99}, "lowest_mixture_of_other_formulas": [{"formula": "Ca3Pd4P4", "space_group": "Pmmm", "share_of_atoms": 0.611, "formation_energy_eV_per_atom": -1.058, "structure_is_from": "OQMD"}, {"formula": "Ca5P8", "space_group": "C2/m", "share_of_atoms": 0.241, "formation_energy_eV_per_atom": -1.081, "structure_is_from": "the Materials Project"}, {"formula": "CaP", "space_group": "P-62m", "share_of_atoms": 0.148, "formation_energy_eV_per_atom": -1.283, "structure_is_from": "the Materials Project"}], "energy_above_that_mixture_meV_per_atom": 10}, "notes_on_the_results": {"notes": ["Through its 8 P, Ca1 shares faces with 6 Ca, edges with 6 Ca and 4 Pd, and corners with 8 Ca and 2 Pd. Through its 8 P, Ca2 shares faces with 6 Ca, edges with 6 Ca and 4 Pd, and corners with 8 Ca and 5 Pd. Through its 3 P, Pd shares edges with 6 Ca, and corners with 6 Ca and 2 Pd (Pd–P–Pd 121°).", "The relaxed crystal is itself among the listed phases, one from Alexandria.", "No moments survive from a start with parallel spins."]}, "run_times": {"relaxation_and_ground_state": ["The learned potential PET-MAD, first guess at the structure, which DFT may not use (9 atoms): 13 s on 4 vCPUs (AMD EPYC).", "r²SCAN single point, 2 runs (9 atoms): 12 s (200 k-points, light settings) and 16 s (60 k-points, spin-polarised) on 4 vCPUs (AMD EPYC).", "r²SCAN single point, 2 runs (9 atoms): 7 s (200 k-points, spin-polarised, light settings) and 11 s (576 k-points) on 16 vCPUs (AMD EPYC).", "r²SCAN relaxation, 2 runs (9 atoms, 6 steps): 11 s (225 k-points) and 22 s (576 k-points) on 16 vCPUs (AMD EPYC).", "r²SCAN single point with band energies (9 atoms, 240 k-points, bands at 353 k-points): 11 s on 16 vCPUs (AMD EPYC).", "Together these used 19 vCPU-minutes."]}}